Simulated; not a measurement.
{"formula": "FeRuIr3", "space_group": "C2/m", "property": "Bader charges", "method": {"name": "r²SCAN, with Bader's analysis of the density", "program": "our DFT code", "known_error": "In our tests on over 100 crystals, our DFT code's and VASP's mean charges of an element differed by 0.01 e in the median, and by about 0.3 e at most, in perchlorates, where our DFT code's match a calculation with all the electrons."}, "notes": ["Sites are numbered by element in the order of the structure's list, and are given only where an element's atoms differ by 0.05 e or more.", "A Bader charge is not an oxidation state: in a salt it's usually smaller, and in an alloy it also counts how the atoms share the space.", "Our own script averages the atoms' charges, and gives any maximum of the density on a bond between two like atoms of a non-metal or metalloid to those atoms.", "Electrons between the atoms, as in an electride, count as an atom's unless the density has a maximum there.", "The values leave out spin–orbit coupling.", "The remaining notes are on the crystal's structure and ground state.", "r²SCAN puts the magnetic metals Cr, Fe and Co too low in energy beside many of their compounds, so one that has been made can seem unstable, most of all where that element is among its competing phases.", "r²SCAN can give a metal moments that are too large, or that the real one lacks, and can choose the wrong order."], "values": {"mean_charges_e": {"Fe": 0.62, "Ru": 0.27, "Ir": -0.3}, "charges_of_unlike_sites_e": {"Ir1": -0.17, "Ir2": -0.33, "Ir3": -0.39}, "mean_basin_volumes_Å3": {"Fe": 10.0, "Ru": 12.8, "Ir": 15.2}}, "structure": {"cell": {"a": 9.799, "b": 2.716, "c": 10.299, "beta": 93.23}, "sites": [["Fe", "4i", 0.1355, 0, 0.4848], ["Ru", "4i", 0.3333, 0, 0.0829], ["Ir", "4i", 0.0675, 0, 0.1167], ["Ir", "4i", 0.2654, 0, 0.7128], ["Ir", "4i", 0.4667, 0, 0.3245]], "relaxed_in": "r²SCAN", "starting_structure": "a calculated one from the Alexandria database"}, "ground_state": {"method": "r²SCAN", "program": "our DFT code", "energy_above_hull_meV_per_atom": 60, "magnetic_order": "antiferromagnetic"}, "notes_on_the_results": {"notes": ["The remaining notes are on the crystal's structure and ground state.", "Against the structure on which the magnetic orders were first compared, the lowest one's relaxation shifts atoms by up to 0.07 Å."]}, "run_times": {"this_property": ["Our DFT code, r²SCAN single point with Bader charges (20 atoms, 336 k-points, spin-polarised): 45 s on 16 vCPUs (AMD EPYC)."]}}